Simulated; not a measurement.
{"formula": "La3Ir2Si4", "space_group": "C2/m", "property": "orbital make-up of the electronic states", "method": {"name": "r²SCAN, with Löwdin's projections of the states", "program": "our DFT code", "known_error": "In our tests on 61 crystals, our DFT code and VASP agreed within 0.05 eV on a centre and 1 point on a share nine times in ten, but another choice of orbitals often changes a share by 10 to 60% of itself, and typically moves a centre by 0.1 eV, or by 0.3 for an early metal's d and 0.7 for a metal's p."}, "notes": ["Our DFT code projects the states on free atoms' orbitals, made orthogonal by Löwdin's method, and our own script averages over energy, so counts and shares are approximate.", "A shell's centre is the mean energy of the middle 80% of its filled states, over all its element's atoms, and its marks are the means around their 10% and 90% points. Its count includes its share of the bonds, so a formally empty shell has one too.", "Energies are from the Fermi level, and states are counted down to −12 eV, or −17 for La 5d and Si 3p. A shell may have gaps between its marks, so its centre is a mean and needn't be a level. Weight in a distant band can pull a mark far out, and the centre too.", "Densities of states are of both spins, and are converged to about 5%, except beside narrow peaks and in dips. Those at the Fermi level are averaged over about 0.1 eV, so beside a steep edge they take in its tail.", "The rest of the states lies in shells that aren't named, such as most elements' outer s, or in no orbital, as between the atoms. Most metals' empty p shells aren't projected on, so their neighbours' counts and shares take in part of that weight.", "The d shell of La is wide enough to take in part of the neighbours' states, so its weight in the filled states and at the Fermi level can be too high.", "The f shell of La is empty in the free atom, so its count is mixed in from other states, and its weight in the filled states and at the Fermi level depends much on the projection.", "These states are calculated without spin–orbit coupling, which would split Ir 5d."], "structure": {"cell": {"a": 11.719, "b": 4.186, "c": 8.243, "beta": 109.1}, "sites": [["La", "2a", 0, 0, 0], ["La", "4i", 0.398, 0, 0.3116], ["Ir", "4i", 0.2994, 0, 0.6415], ["Si", "4i", 0.1184, 0, 0.3957], ["Si", "4i", 0.2787, 0, 0.9234]], "relaxed_in": "r²SCAN", "starting_structure": "a calculated one from the Alexandria database"}, "values": {"filled_shells": {"La 5d": {"electrons_per_atom": 2.3, "centre_eV": -2.53, "lower_mark_eV": -7.6, "upper_mark_eV": -0.4}, "La 4f": {"electrons_per_atom": 0.2, "centre_eV": -1.82, "lower_mark_eV": -5.3, "upper_mark_eV": -0.3}, "Ir 5d": {"electrons_per_atom": 8.0, "centre_eV": -3.44, "lower_mark_eV": -5.7, "upper_mark_eV": -1.4}, "Si 3p": {"electrons_per_atom": 2.7, "centre_eV": -3.22, "lower_mark_eV": -6.2, "upper_mark_eV": -0.9}}, "states_at_the_fermi_level_per_eV_per_atom": 0.36, "mean_states_per_eV_per_atom_in_ranges_from_the_fermi_level": {"−1.5 to 0 eV": 0.56, "−0.3 to 0 eV": 0.38, "0 to 0.3 eV": 0.4, "0 to 1.5 eV": 0.56}, "shares_at_the_fermi_level_percent": {"La 5d": 47, "Si 3p": 19, "Ir 5d": 16, "La 4f": 7, "the rest": 11}, "states_at_the_fermi_level_per_eV_per_atom_of_its_element": {"La 5d": 0.5, "La 4f": 0.076, "Ir 5d": 0.25, "Si 3p": 0.15}}, "ground_state": {"method": "r²SCAN", "program": "our DFT code", "energy_above_hull_meV_per_atom": 72, "magnetic_order": "none"}, "notes_on_the_results": {"notes": ["Within 1.5 eV of the Fermi level the density of states, per eV and atom and averaged over about 0.1 eV, is highest (0.81) at +1.25 eV. Within 1.5 eV of the Fermi level it is lowest (0.36) at the Fermi level.", "The remaining notes are on the crystal's structure and ground state.", "Another structure of this formula, one from Alexandria in space group C2/m too but with its atoms arranged differently, lies 20 meV per atom below the crystal."]}, "run_times": {"this_property": ["Our DFT code, r²SCAN single point with density of states (9 atoms, 405 k-points, 2,601-point k-mesh for the density of states): 56 s on 16 vCPUs (Intel Xeon)."]}}